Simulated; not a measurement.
{"formula": "CaZnGe2O6", "space_group": "C2/c", "property": "spin–orbit splittings at the band edges", "method": {"name": "r²SCAN with spin–orbit coupling", "program": "dft", "known_error": "In our tests on 11 semiconductors with no atom heavier than tellurium, r²SCAN's split-off energies were typically 5% under the measured ones (in Carrier and Wei, arXiv:cond-mat/0403409), while its gaps are usually too narrow, and its spin splittings have had only one test against measurement (Sakano et al., arXiv:1205.3005)."}, "notes": ["The bands, and so the gap, were made self-consistent with spin–orbit coupling, with no atom moved.", "The crystal has an inversion, which with time reversal keeps every level twofold, so no band's spins are split.", "Coordinates of k are in the reciprocal axes of the conventional cell.", "The remaining notes are on the crystal's structure and ground state.", "A crystal with this formula and space group has been made, but this one began from another, predicted structure, and needn't have the same arrangement of atoms.", "The gap in r²SCAN is typically 20 to 30% too narrow, by our tests."], "structure": {"cell": {"a": 10.105, "b": 9.946, "c": 5.667, "beta": 110.44}, "sites": [["Ca", "4e", 0, 0.1075, 0.25], ["Zn", "4e", 0, 0.7719, 0.25], ["Ge", "8f", 0.1907, 0.4185, 0.2034], ["O", "8f", 0.1127, 0.2657, 0.0893], ["O", "8f", 0.1245, 0.0842, 0.6749], ["O", "8f", 0.1369, 0.459, 0.4619]], "relaxed_in": "r²SCAN", "starting_structure": "a calculated one from the Alexandria database"}, "values": {"r²SCAN_gap_without_the_coupling_eV": 3.66, "r²SCAN_gap_with_the_coupling_eV": 3.66, "valence_top_at": "near k = (0, 0.75, 0)", "conduction_bottom_at": "Γ", "valence_spin_splitting_meV": 0, "valence_spin_splitting_coefficient_α_eV_Å": 0, "conduction_spin_splitting_meV": 0, "conduction_spin_splitting_coefficient_α_eV_Å": 0}, "ground_state": {"method": "r²SCAN", "program": "dft", "energy_above_hull_meV_per_atom": 35, "magnetic_order": "none"}, "notes_on_the_results": {"notes": ["Without the coupling, neither edge is a threefold level that lies clear of the other bands, so no split-off energy is given.", "The remaining notes are on the crystal's structure and ground state.", "Another structure of this formula, a measured one (COD 2014615) in space group C2/c too but with its atoms arranged differently, lies 25 meV per atom below the crystal."]}, "run_times": {"this_property": ["r²SCAN+SOC single point with band energies (20 atoms, 36 k-points, with a search for the band edges over many further k-points): 14 s on 16 vCPUs (AMD EPYC)."]}}